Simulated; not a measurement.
{"what": "Modifying a surface, as before an etch: added N, on bare Al(110)", "coverage": "2 N atoms in the cell, which is 2.2 per nm², or 1/4 for each (1×1) cell of the unreconstructed face", "series": "The coverage changes, through 1, 2, 4, 6, 8, 12 and 16 in the cell.", "method": "Plane-wave PAW DFT in our DFT code, with a smooth cutoff centred on 570 eV, a shifted 3×4 mesh, a dipole correction, and Gaussian smearing of 0.2 eV, extrapolated to zero. Slabs and gases were relaxed in r²SCAN+rVV10. RPBE and rev-vdW-DF2 are single points on the r²SCAN+rVV10 structures and lattice, and of those only rev-vdW-DF2 has dispersion. The cell keeps the untreated lattice, so a modified layer can be strained. Energies have no zero-point, thermal or spin–orbit terms, and none is a barrier. Each slab's energy had a search for lower electronic states, spin-polarised ones included. Each gas is the lowest of a few shapes, in each functional's own lowest spin, which needn't be the measured ground state.", "starting_surface": "Al₆₄, over 90.0 Å². The slab was cut from the bulk crystal, with 8 atomic layers. The lowest 3 are held at the bulk's places.", "search": "Basin hopping with short anneals, on the learned potentials PET-MAD-XS and PET-MAD-S (1.6), which have no spin, tried 6,230 structures, with the added atoms on the surface, in its bonds and beneath it. The lowest structures with other added elements were also tried here, first on a learned potential. The surface's own atoms could move, but none was added or lost. A structure didn't count if a molecule had come off, if two like added atoms had bonded, if one lay among the held atoms, or if it stood over 6 Å above the starting top. DFT calculated 16 of them and relaxed 5, with PET-MAD-S choosing the optimiser's steps. DFT ranked them without spin, apart from the few that had a search for lower states. The lowest in this cell needn't be the real surface's form, nor one that it can reach.", "known_errors": "This kind's check against measurements passed for structures, and missed for energies and levels. In r²SCAN+rVV10, 25 bond lengths of adatoms on metals, Si and Ge were off by a mean 1.3% (0.03 Å), and the commonest site was right in all 30 layers, though for I on Ni(100) the lowest structure was a rebuilt one, and not the measured overlayer. It overbound H, O, Cl and I on metals by a mean 12% of the bond to the free atom (0.41 eV in 14 cases, against a mark of 8%), and by 28% in the four with a halogen. On those 14, rev-vdW-DF2 erred by 12% and RPBE by 5%. They take the lowest calculated coverage, which can be below the measured one. In r²SCAN+rVV10, eight changes of a work function, ionisation energy or electron affinity were off by a mean 38% (0.51 eV, against a mark of 25%), and 11 of 12 measured signs were right. The largest error was 87% (2.6 eV), for O on diamond, where the search found a rebuilt layer that the real surface needn't have. Against nine measured enthalpies of reactions among main-group gases, the bare electronic energies were off by a mean 2% (0.16 eV) in r²SCAN+rVV10, 8% in RPBE, 5% in rev-vdW-DF2 and 2% in HSE06. Against four of tungsten's fluorides, which also lack spin–orbit coupling, r²SCAN+rVV10 overbound by a mean 7% (0.9 eV). Removal energies haven't been checked against measurements, and aren't etch rates. They can jump by several eV between coverages, with how well the hole heals. Of about 1,600 whose remaining atoms another calculation also reached, a fifth were over 10% lower with the rest in its lowest known form. RPBE's removal energies can be far below the others'. In one test each on Si, TiN and HfO₂, relaxing the slabs in RPBE at its own volume raised them by 1, 5 and 19% (up to 0.65 eV), which closed under a fifth of that difference. A second search, twice as hard and from another seed, ended over 0.05 eV a cell above or below the first in 3 of 78 plain overlayers, and in 33 of 76 rebuilt layers. Those 33 differed by a median 3% of the mean reaction energy (0.04 eV), and four by over 10%. On the same structures and one k-point, VASP differed from our DFT code by a mean 0.7% in both 173 reaction energies (0.01 eV) and 100 removal energies (0.03 eV). Lower structures can still have been missed. A rebuilt layer's shift of levels depends on the structure that its search ended in, which all the methods share. In 76 such layers a second search moved it by a mean 22% (0.24 eV) in r²SCAN+rVV10, and by up to 2 eV, with a change of sign. It moved 78 plain overlayers' shifts by a mean 4%, and seven of those by 0.05 to 0.5 eV.", "lowest_structure_in_r²SCAN+rVV10": "Back bonds broken in the cell: 3. Added atoms that lie beneath a neighbour: 2.", "reaction_energies_eV (negative is downhill)": [{"reaction": "1/2 N₂(g) → N(surface)", "mean_from_the_starting_surface": {"r²SCAN+rVV10": -1.56, "RPBE": -0.83, "rev-vdW-DF2": -1.49}, "methods_on_its_sign": "they agree", "mean_from_1_to_2_in_the_cell": {"r²SCAN+rVV10": -1.74, "RPBE": -0.96, "rev-vdW-DF2": -1.73}}, {"reaction": "N(g) → N(surface)", "mean_from_the_starting_surface": {"r²SCAN+rVV10": -6.35, "RPBE": -5.88, "rev-vdW-DF2": -6.64}, "methods_on_its_sign": "they agree"}, {"reaction": "NH₃(g) → N(surface) + 3/2 H₂(g)", "mean_from_the_starting_surface": {"r²SCAN+rVV10": -0.56, "RPBE": -0.02, "rev-vdW-DF2": -0.65}, "methods_on_its_sign": "too near zero to tell"}], "taking_off_an_atom": {"about": "The energy to take one atom of the surface into the gas, alone or with ligands from within 5 Å. PET-MAD-S ranked up to 12 unlike atoms that have enough within that reach, mostly with only their own and the nearest others, and DFT relaxed what the easiest of those left behind. That had no further search, so each value is an upper bound on its reaction's energy in this cell. A lone atom was taken from a modified site. Bonds and moves are net changes, since a like atom can drop into the hole. Only these products were tried.", "from_this_surface": [{"leaves_as": "Al(g)", "its_unpaired_electrons_in_r²SCAN+rVV10": 1, "energy_eV": {"r²SCAN+rVV10": 3.89, "RPBE": 3.32, "rev-vdW-DF2": 3.51}, "methods_on_the_sign": "they agree", "bonds_cut": {"Al–Al": 7, "Al–N": 1}, "net_bonds_gained_by_the_rest": {"Al–Al": 1, "Al–N": 1}, "atoms_tried": 5, "largest_move_of_the_rest_Å": 0.89}], "from_the_starting_surface": [{"leaves_as": "Al(g)", "its_unpaired_electrons_in_r²SCAN+rVV10": 1, "energy_eV": {"r²SCAN+rVV10": 3.92, "RPBE": 3.27, "rev-vdW-DF2": 3.48}, "methods_on_the_sign": "they agree", "bonds_cut": {"Al–Al": 7}, "atoms_tried": 3, "largest_move_of_the_rest_Å": 0.09}]}, "the_modified_layer": {"about": "All in r²SCAN+rVV10, as means over each group. For the surface's own atoms, two numbers are the values before and after the modification. Bonds are judged by distance. A back bond joins two of the starting surface's atoms, other than H and terminal groups, and counts as broken once it's 25% longer or another atom has gone into it. ICOHP (more negative for a stronger covalent bond, and not a bond energy) and the bond order ICOBI come from our DFT code's own, still provisional projection, and compare only between bonds of the same elements. Bader's charges are left out where their basins are in doubt. Löwdin's depend on the projection, and show only trends.", "added_atoms": [{"atoms": "2 N, bonded to 4 Al, with at least one of those over 0.6 Å above it", "height_over_those_Å": 0.19, "Bader_charge_e": -2.57, "Löwdin_charge_e": -0.99, "N–Al": {"length_Å": 1.889, "ICOHP_eV": -5.11, "ICOBI": 0.58}}], "lowest_and_highest_added_atom_over_the_starting_top_Å": [-1.13, -0.35], "mean_distance_to_the_nearest_like_added_atom_Å": {"N": 3.02}, "the_surface's_atoms": [{"atoms": "6 Al, bonded to 1 N of the added atoms", "rise_Å": -0.01, "Bader_charge_e": [0.03, 0.66], "change_of_Löwdin_charge_e": 0.29, "back_bonds_an_atom": {"before": 10.5, "kept": 10.0, "broken": 0.5}, "kept_back_bonds": {"to": "Al", "length_Å": [2.816, 2.86], "ICOHP_eV": [-1.82, -1.57], "ICOBI": [0.267, 0.218]}}, {"atoms": "1 Al, bonded to 2 N of the added atoms", "rise_Å": 0.35, "Bader_charge_e": [-0.07, 1.5], "change_of_Löwdin_charge_e": 0.58, "back_bonds_an_atom": {"before": 7.0, "kept": 4.0, "broken": 3.0}, "kept_back_bonds": {"to": "Al", "length_Å": [2.799, 2.934], "ICOHP_eV": [-2.39, -1.64], "ICOBI": [0.403, 0.299]}}], "broken_back_bonds_in_the_cell": 3}, "levels_eV": {"work_function_before_and_after": {"r²SCAN+rVV10": [4.18, 4.18], "RPBE": [4.03, 4.01], "rev-vdW-DF2": [4.26, 4.24]}, "its_change": {"r²SCAN+rVV10": 0.0, "RPBE": -0.02, "rev-vdW-DF2": -0.02}}, "other_structures": {"others_that_r²SCAN+rVV10_relaxed_to_within_0.01_to_0.2_eV_a_cell": 1, "some_with_other_sites_or_bonds (which needn't be the next lowest)": [{"r²SCAN+rVV10_energy_above_this_one_eV_a_cell": 0.19, "added_atoms": "1 N bonded to 3 Al; 1 N bonded to 4 Al. Broken bonds of the surface's own: 1."}, {"r²SCAN+rVV10_energy_above_this_one_eV_a_cell": 0.36, "added_atoms": "2 N bonded to 4 Al. Broken bonds of the surface's own: 0."}]}, "structure": {"about": "Relaxed in r²SCAN+rVV10, in Cartesian Å, and without its 40 deepest atoms.", "cell": [[11.281, 0.0, 0.0], [0.0, 7.977, 0.0], [0.0, 0.0, 29.0]], "added": ["N 5.64 5.96 11.47", "N 5.64 0.90 10.69"], "others": ["Al 5.64 7.72 12.16", "Al 2.73 7.96 11.95", "Al 8.55 7.96 11.95", "Al 2.75 3.92 11.89", "Al 8.53 3.92 11.89", "Al 5.64 4.10 11.89", "Al 11.28 3.91 11.82", "Al 11.28 7.96 11.82", "Al 1.37 5.95 10.53", "Al 9.91 5.95 10.53", "Al 4.18 2.06 10.50", "Al 7.10 2.06 10.50", "Al 1.42 1.96 10.48", "Al 9.86 1.96 10.48", "Al 4.05 5.95 10.44", "Al 7.23 5.95 10.44", "Al 2.81 0.00 9.04", "Al 8.47 7.98 9.04", "Al 2.82 3.97 9.04", "Al 8.47 3.97 9.04", "Al 0.00 3.97 9.04", "Al 11.28 7.96 9.03", "Al 5.64 0.07 8.97", "Al 5.64 3.93 8.96"]}, "second_code": {"method": "r²SCAN+rVV10 single points on the same structures, in our DFT code and in VASP (600 eV), in eV. Both use one k-point, so they compare the codes and aren't converged values.", "1/2 N₂(g) → N(surface)": {"our DFT code": -1.52, "VASP": -1.55}}, "run_times": ["r²SCAN+rVV10 relaxation of the starting surface in our DFT code, with other functionals' single points (64 atoms): 290 s on 16 vCPUs (AMD EPYC).", "r²SCAN+rVV10 relaxations of a gas in our DFT code, with other functionals' single points, 5 runs (1 to 4 atoms): 29 to 1,029 s each on 8 vCPUs (AMD EPYC, Intel Xeon).", "relaxations with the treatment undone, on the learned potential PET-MAD-S (1.6): 38 s on 32 vCPUs (Intel Xeon).", "r²SCAN+rVV10 relaxations of the surfaces that products leave behind, in our DFT code, with other functionals' single points, 2 runs (63 to 65 atoms): 325 to 539 s each on 32 vCPUs (AMD EPYC, Intel Xeon).", "basin hopping on the learned potentials PET-MAD-XS and PET-MAD-S (1.6), 2 runs (66 atoms): 584 to 882 s each on 16 vCPUs (AMD EPYC).", "r²SCAN+rVV10 relaxations of a coverage's candidates in our DFT code, with other functionals' single points (66 atoms): 725 s on 32 vCPUs (AMD EPYC).", "relaxations with a learned potential, and not DFT (66 atoms): 1 s on one shared H100.", "single point with r²SCAN+rVV10 in our DFT code, 2 runs (64 to 66 atoms): 96 to 153 s each on 16 vCPUs (Intel Xeon)."]}